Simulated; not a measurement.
{"formula": "Na4Pd3IrO8", "space_group": "C2/m", "property": "Bader charges", "method": {"name": "r²SCAN, with Bader's analysis of the density", "program": "our DFT code", "known_error": "In our tests on over 100 crystals, our DFT code's and VASP's mean charges of an element differed by 0.01 e in the median, and by about 0.3 e at most, in perchlorates, where our DFT code's match a calculation with all the electrons."}, "notes": ["Sites are numbered by element in the order of the structure's list, and are given only where an element's atoms differ by 0.05 e or more.", "A Bader charge is not an oxidation state: in a salt it's usually smaller, and in an alloy it also counts how the atoms share the space.", "Our own script averages the atoms' charges, and gives any maximum of the density on a bond between two like atoms of a non-metal or metalloid to those atoms.", "Electrons between the atoms, as in an electride, count as an atom's unless the density has a maximum there.", "The values leave out spin–orbit coupling.", "The remaining notes are on the crystal's structure and ground state.", "The ground state's two gaps alone don't show whether spin–orbit coupling has inverted the bands.", "Without a U, r²SCAN can turn an insulating oxide or halide with moments into a metal.", "The magnetic orders were compared without spin–orbit coupling, which is strong on Ir, and can change which is lowest.", "r²SCAN can give a metal moments that are too large, or that the real one lacks, and can choose the wrong order."], "caution": "The crystal's structure or ground state is in some doubt; see the notes after the results.", "values": {"mean_charges_e": {"Na": 0.87, "Pd": 1.01, "Ir": 1.78, "O": -1.04}, "charges_of_unlike_sites_e": {"Pd1": 1.41, "Pd2": 0.81, "O1": -0.98, "O2": -1.01, "O3": -1.08}, "mean_basin_volumes_Å3": {"Na": 8.0, "Pd": 15.5, "Ir": 12.2, "O": 12.5}}, "structure": {"cell": {"a": 11.686, "b": 6.05, "c": 5.98, "beta": 115.54}, "sites": [["Na", "2a", 0, 0, 0], ["Na", "2b", 0, 0.5, 0], ["Na", "4f", 0.25, 0.25, 0.5], ["Pd", "2c", 0, 0, 0.5], ["Pd", "4e", 0.25, 0.25, 0], ["Ir", "2d", 0, 0.5, 0.5], ["O", "4i", 0.1908, 0, 0.7488], ["O", "4i", 0.319, 0, 0.2541], ["O", "8j", 0.0355, 0.2499, 0.3155]], "relaxed_in": "r²SCAN", "starting_structure": "a calculated one from the Alexandria database"}, "ground_state": {"method": "r²SCAN", "program": "our DFT code", "energy_above_hull_meV_per_atom": 58, "magnetic_order": "ferromagnetic", "kind_of_order_is_decided_in_this_method": false}, "notes_on_the_results": {"notes": ["The remaining notes are on the crystal's structure and ground state.", "The magnetic order is undecided, since the lowest states are too close to rank with confidence."]}, "run_times": {"this_property": ["Our DFT code, r²SCAN single point with Bader charges (16 atoms, 512 k-points, spin-polarised): 80 s on 16 vCPUs (Intel Xeon)."]}}